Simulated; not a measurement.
{"formula": "KV5Te8", "space_group": "C2/m", "property": "plasma frequency and Fermi velocity", "method": {"name": "r²SCAN+rVV10", "program": "The DFT code and BoltzTraP2 26.3.1", "known_error": "In our tests on 28 metals, its plasma frequencies missed the measured ones by 13% in the median and were mostly too high, most of all in the magnets Fe and FeSn, at 1.7 and 2.6 times the measured."}, "notes": ["BoltzTraP2 interpolated the bands from 414 irreducible k-points. The sums over the Fermi surface are at 300 K, without spin–orbit coupling. The plasma frequency is Drude's, unscreened. All electrons are taken to have one mean free path λ, which isn't calculated. Correlations that make electrons heavier are left out.", "These are the figures of the magnetic order that is given, and can change much with that order.", "The remaining notes are on the crystal's structure and ground state.", "r²SCAN+rVV10 can give a metal moments that are too large, or that the real one lacks, and can choose the wrong order.", "r²SCAN's large moments on V made several metals' volumes over 5% too large in our tests."], "values": {"plasma_frequency_eV": 0.7, "rms_fermi_velocity_1e5_m_per_s": 1.1, "resistivity_times_mean_free_path_1e-16_ohm_m2": 142, "lowest_plasma_frequency_eV": 0.58, "highest_plasma_frequency_eV": 0.76, "resistivity_times_mean_free_path_along_best_axis_1e-16_ohm_m2": 120, "resistivity_times_mean_free_path_along_worst_axis_1e-16_ohm_m2": 220, "spin_polarisation_of_current_percent": 81}, "structure": {"cell": {"a": 19.941, "b": 3.936, "c": 9.685, "beta": 103.83}, "sites": [["K", "2a", 0, 0, 0], ["V", "2d", 0, 0.5, 0.5], ["V", "4i", 0.1516, 0, 0.4968], ["V", "4i", 0.2052, 0, 0.8322], ["Te", "4i", 0.0693, 0, 0.6769], ["Te", "4i", 0.2595, 0, 0.3479], ["Te", "4i", 0.3352, 0, 0.0057], ["Te", "4i", 0.4123, 0, 0.6798]], "relaxed_in": "r²SCAN+rVV10", "starting_structure": "a calculated one, made by putting other elements into a structure from the Materials Project or the Crystallography Open Database and relaxing it with the learned potential PET-OMat"}, "ground_state": {"method": "r²SCAN+rVV10", "program": "dft", "energy_above_hull_meV_per_atom": 9, "magnetic_order": "ferromagnetic"}, "notes_on_the_results": {"notes": ["The plasma frequency is 0.58 eV at 7° from the normal to the ab plane and 0.76 across that direction, with a root mean square of 0.70.", "The resistivity times λ is 220 × 10⁻¹⁶ Ω m² at 4° from the normal to the ab plane and 120 across that direction, with a harmonic mean of 142.", "The mean plasma frequency is 0.67 eV for the majority spin and 0.22 eV for the minority spin, which add in squares. In these sums the two spins have 0.41 and 0.01 states per eV and atom, with root-mean-square velocities of 1.05 and 2.64 × 10⁵ m/s. With one relaxation time, the current's spin polarisation is 81%, in favour of the majority spin."]}, "run_times": {"this_property": ["r²SCAN+rVV10 single point with band energies, 5 runs (14 atoms, 480 k-points, spin-polarised): from 2.1 min (bands at 320 k-points) to 3.4 min (bands at 60 k-points) on 16 vCPUs (Intel Xeon), summing to 14 min.", "BoltzTraP2, band interpolation and Boltzmann transport, 3 runs (14 atoms, 12 bands): from 4 s (414 irreducible k-points) to 5 s (176 irreducible k-points) on 4 vCPUs (AMD EPYC), summing to 14 s.", "Together these used 3.8 vCPU-hours."]}}